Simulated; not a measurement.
{"formula": "C12H16CuN2O8", "space_group": "P-1", "property": "band gap", "method": {"name": "HSE06, without phonons or spin–orbit coupling", "program": "dft", "known_error": "In our tests on nine magnetic oxides of copper, HSE06's gap was always wider than the measured one, by 1.4 eV on average."}, "notes": ["The least direct gap is taken within one spin.", "Excitations within a partly filled d shell can absorb light far below this gap.", "Coordinates of k are in the reciprocal axes of the conventional cell.", "The remaining notes are on the crystal's structure and ground state.", "r²SCAN binds monovalent Cu in oxides too weakly against divalent Cu and the metal, by about 0.1 eV for each Cu atom in our test against measurement. So it makes Cu₂O unstable against CuO and Cu, though the real one is stable.", "r²SCAN+rVV10 can choose the wrong magnetic order, or give one to a crystal that really has none."], "caution": "The crystal's structure or ground state is in some doubt; see the notes after the results.", "values": {"band_gap_eV": 4.31, "gap_type": "indirect", "valence_top_at": "zone-boundary point k = (0, 0, 0.5)", "conduction_bottom_at": "zone-boundary point k = (0.5, 0, 0)", "least_direct_gap_eV": 4.45, "least_direct_gap_at": "zone-boundary point k = (0, 0.5, −0.5)", "sizes_of_the_largest_moments_within_atomic_spheres_μB": {"Cu": 0.76}}, "structure": {"cell": {"a": 6.176, "b": 6.654, "c": 9.219, "alpha": 99.41, "beta": 104.95, "gamma": 109.14}, "sites": [["N", "2i", 0.2277, 0.132, 0.2169], ["H", "2i", 0.0582, 0.9326, 0.6988], ["H", "2i", 0.0677, 0.6596, 0.878], ["H", "2i", 0.137, 0.3452, 0.8496], ["H", "2i", 0.244, 0.7567, 0.055], ["H", "2i", 0.1766, 0.653, 0.5776], ["H", "2i", 0.209, 0.1881, 0.5813], ["H", "2i", 0.3757, 0.3042, 0.8758], ["H", "2i", 0.4674, 0.7888, 0.8501], ["Cu", "1a", 0, 0, 0], ["C", "2i", 0.1381, 0.1279, 0.3347], ["C", "2i", 0.2963, 0.6687, 0.3107], ["C", "2i", 0.2865, 0.1933, 0.4886], ["C", "2i", 0.3707, 0.7179, 0.5993], ["C", "2i", 0.4626, 0.7313, 0.4771], ["C", "2i", 0.469, 0.2106, 0.249], ["O", "2i", 0.0714, 0.5696, 0.2829], ["O", "2i", 0.1712, 0.799, 0.9602], ["O", "2i", 0.2432, 0.2921, 0.9169], ["O", "2i", 0.3956, 0.7244, 0.2126]], "relaxed_in": "r²SCAN+rVV10", "starting_structure": "a measured one from the Crystallography Open Database"}, "ground_state": {"method": "r²SCAN+rVV10", "program": "dft", "energy_above_hull_meV_per_atom": 165, "band_gap_eV": 1.78, "magnetic_order": "ferromagnetic", "kind_of_order_is_decided_in_this_method": false}, "notes_on_the_results": {"notes": ["Both edges belong to the majority spin.", "The remaining notes are on the crystal's structure and ground state.", "Its volume ends 6% smaller than in the measured structure from which it began. The calculation leaves out thermal and zero-point expansion.", "The magnetic order is undecided, since the lowest states are too close to rank with confidence.", "The gap depends on the order: in r²SCAN+rVV10 and on the same k-points, another state, with opposed spins and no net moment, has a gap that is 0.07 eV wider."]}, "run_times": {"this_property": ["HSE06 single point with band energies (39 atoms, 24 k-points, bands at 4 k-points, spin-polarised): 42 s on 16 vCPUs (AMD EPYC)."]}}